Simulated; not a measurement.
{"formula": "Ba3CdIrO6", "space_group": "R-3c", "property": "orbital make-up of the electronic states", "method": {"name": "r²SCAN, with Löwdin's projections of the states", "program": "our DFT code", "known_error": "In our tests on 61 crystals, our DFT code and VASP agreed within 0.05 eV on a centre and 1 point on a share nine times in ten, but another choice of orbitals often changes a share by 10 to 60% of itself, and typically moves a centre by 0.1 eV, or by 0.3 for an early metal's d and 0.7 for a metal's p."}, "notes": ["Our DFT code projects the states on free atoms' orbitals, made orthogonal by Löwdin's method, and our own script averages over energy, so counts and shares are approximate.", "A shell's centre is the mean energy of the middle 80% of its filled states, over all its element's atoms, and its marks are the means around their 10% and 90% points. Its count includes its share of the bonds, so a formally empty shell has one too.", "What a shell has below the lowest energy that is counted, as in the 2s bands of N, O and F, is left out, so its count can be short.", "In our tests against measurement (in arXiv:1505.05245 and arXiv:2007.11150), r²SCAN put the d states of Zn and Cd 1.6 to 3.2 eV too high.", "Energies are from the valence-band top, and states are counted down to −12 eV, or −17 for Ba 5p and Cd 4d. A shell may have gaps between its marks, so its centre is a mean and needn't be a level. Weight in a distant band can pull a mark far out, and the centre too.", "The shares of the highest filled and the lowest empty state are means over any states that are degenerate with them. Those within 0.3 eV can differ, since a flatter band nearby can outweigh that state.", "The rest of the states lies in shells that aren't named, such as most elements' outer s, or in no orbital, as between the atoms. Most metals' empty p shells aren't projected on, so their neighbours' counts and shares take in part of that weight.", "The empty d shell of Ba is projected on for the shares, and not for the counts.", "The d shell of Ba is wide enough to take in part of the neighbours' states, so its weight in the filled states can be too high.", "These states are calculated without spin–orbit coupling, which would split Ba 5p and Ir 5d, and could mix or swap the make-up of the band edges.", "The remaining notes are on the crystal's structure and ground state.", "The ground state's two gaps alone don't show whether spin–orbit coupling has inverted the bands.", "The magnetic orders were compared without spin–orbit coupling, which is strong on Ir, and can change which is lowest.", "r²SCAN can choose the wrong magnetic order, or give one to a crystal that really has none."], "caution": "The crystal's structure or ground state is in some doubt; see the notes after the results.", "structure": {"cell": {"a": 10.135, "c": 11.968}, "sites": [["Ba", "18e", 0.3603, 0, 0.25], ["Cd", "6a", 0, 0, 0.25], ["Ir", "6b", 0, 0, 0], ["O", "36f", 0.0162, 0.1658, 0.3945]], "relaxed_in": "r²SCAN", "starting_structure": "a guess, made by putting other elements into another crystal's structure, and relaxing or resizing it with learned potentials"}, "values": {"filled_shells": {"Ba 5p": {"electrons_per_atom": 5.9, "centre_eV": -12.3, "lower_mark_eV": -12.7, "upper_mark_eV": -11.1}, "Cd 4d": {"electrons_per_atom": 9.9, "centre_eV": -8.23, "lower_mark_eV": -8.3, "upper_mark_eV": -7.3}, "Ir 5d": {"electrons_per_atom": 6.7, "centre_eV": -3.45, "lower_mark_eV": -5.9, "upper_mark_eV": -0.4}, "O 2p": {"electrons_per_atom": 5.1, "centre_eV": -3.38, "lower_mark_eV": -5.6, "upper_mark_eV": -1.7}}, "shares_within_0.3_eV_of_the_valence_band_top_percent": {"Ir 5d": 54, "O 2p": 39, "Ba 5d": 3, "the rest": 3}, "shares_within_0.3_eV_of_the_conduction_band_bottom_percent": {"Ir 5d": 57, "O 2p": 34, "Ba 5d": 5, "the rest": 3}, "shares_of_the_highest_filled_state_percent": {"Ir 5d": 53, "O 2p": 42, "Ba 5d": 1, "the rest": 4}, "shares_of_the_lowest_empty_state_percent": {"Ir 5d": 57, "O 2p": 28, "Ba 5d": 10, "the rest": 4}, "other_spins_edge_below_the_valence_band_top_eV": 0.18, "other_spins_edge_above_the_conduction_band_bottom_eV": 1.82, "top_and_bottom_have_opposite_spins": false}, "ground_state": {"method": "r²SCAN", "program": "our DFT code", "energy_above_hull_meV_per_atom": 0, "magnetic_order": "ferromagnetic", "kind_of_order_is_decided_in_this_method": false}, "notes_on_the_results": {"notes": ["The highest energy at which Ba 5p holds most of the states is −11.84 eV, and the next band begins 3.35 eV above that.", "The remaining notes are on the crystal's structure and ground state.", "The magnetic order is undecided, since the lowest states are too close to rank with confidence.", "A distortion to a lower symmetry strains the crystal by up to 0.8% and shifts atoms by up to 0.04 Å, which is averaged out in the structure that is given.", "Without a U, the gap in r²SCAN of a compound with moments on an open d shell can be several times too narrow."]}, "run_times": {"this_property": ["Our DFT code, r²SCAN single point with density of states, 2 runs (22 atoms, 5×5×5 k-mesh, 8×8×8 k-mesh for the density of states, spin-polarised): 3.8 to 4.5 min each on 16 vCPUs (Intel Xeon).", "Of these, the runs added for the analysis of the shells (methods run: r²SCAN) used 61 vCPU-minutes.", "Of these, the runs added for the analysis of the band edges (methods run: r²SCAN) used 72 vCPU-minutes.", "A calculation may also rest on runs that weren't added for it."]}}